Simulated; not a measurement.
{"material": "amorphous Ni₆₆W₃₄", "nominal_atomic_percent": {"Ni": 66.0, "W": 34.0}, "how_its_cells_were_made": "The learned potential PET-MAD-S 1.6 cooled 6 melts of about 100 atoms (starting temperature 2000 to 2300 K) at 18 to 160 K/ps, with its pressure corrected to DFT's, to 45% of their starting temperature, and then to 300 K in a few ps. VASP, in r²SCAN at one k-point, without spin, then relaxed each glass's atoms and volume at 0 K. So fast a quench leaves more disorder than a real glass has, and the composition may really crystallise or unmix.", "cell": "Number 3 of 6. One cell's values scatter about the glass's.", "atoms_in_the_cell": {"Ni": 66, "W": 34}, "structure": {"method": "A learned potential's quench, relaxed in r²SCAN by VASP.", "cubic_cell_side_angstrom": 10.731, "positions_angstrom": {"Ni": [[0.82, 1.41, 7.91], [2.76, 7.36, 10.49], [3.69, 1.86, 3.13], [7.84, 1.65, 2.5], [9.61, 2.2, 9.25], [6.68, 6.78, 8.6], [5.2, 4.81, 1.03], [9.94, 0.61, 5.12], [7.26, 0.9, 4.93], [9.32, 4.33, 6.19], [8.85, 9.18, 10.05], [0.43, 7.99, 7.06], [4.63, 2.36, 7.67], [10.04, 7.89, 3.12], [8.23, 9.94, 6.16], [7.81, 5.53, 0.95], [2.15, 9.7, 0.6], [6.14, 8.77, 2.72], [9.02, 0.06, 1.14], [4.62, 3.88, 5.47], [2.5, 3.0, 6.39], [1.02, 10.15, 6.36], [0.95, 6.07, 3.36], [7.8, 6.19, 6.68], [6.57, 9.2, 9.12], [4.41, 4.17, 3.14], [4.95, 2.98, 10.02], [4.02, 8.1, 1.71], [0.25, 2.72, 5.66], [10.05, 8.98, 5.18], [3.19, 5.8, 4.48], [6.57, 4.77, 9.88], [4.59, 10.02, 7.79], [10.52, 9.03, 1.09], [1.63, 7.96, 2.06], [3.31, 9.63, 5.74], [6.85, 4.16, 2.54], [10.28, 4.36, 4.04], [10.04, 6.06, 7.85], [4.14, 7.97, 4.13], [0.34, 10.17, 3.17], [6.88, 2.5, 8.62], [2.77, 3.5, 8.82], [2.8, 7.29, 6.3], [9.95, 10.28, 7.96], [2.87, 0.75, 7.16], [5.84, 4.69, 7.56], [6.46, 8.4, 6.85], [6.7, 2.82, 6.26], [10.01, 2.08, 0.85], [8.02, 0.52, 9.42], [1.65, 5.18, 10.5], [3.51, 5.13, 7.09], [4.12, 0.6, 1.06], [1.15, 5.21, 5.88], [9.03, 3.77, 2.09], [5.66, 9.67, 5.05], [5.99, 2.63, 3.98], [1.06, 2.67, 10.19], [10.44, 6.43, 1.16], [5.59, 2.39, 1.56], [5.56, 0.74, 9.64], [10.54, 2.0, 3.25], [8.54, 2.79, 4.53], [8.59, 5.93, 3.11], [8.71, 6.74, 9.9]], "W": [[9.79, 4.47, 10.39], [7.08, 4.84, 4.85], [0.31, 0.16, 10.12], [1.57, 8.28, 4.48], [7.59, 2.64, 0.21], [0.7, 3.97, 1.74], [1.77, 6.27, 8.3], [7.6, 7.81, 4.55], [2.13, 9.3, 8.49], [4.32, 9.36, 10.26], [1.8, 0.96, 4.7], [5.72, 0.38, 3.04], [4.43, 7.58, 8.25], [4.13, 5.36, 9.64], [8.3, 4.37, 8.32], [5.67, 6.37, 2.96], [1.58, 1.2, 1.74], [2.08, 3.64, 3.95], [8.44, 10.02, 3.45], [4.58, 1.2, 5.48], [9.9, 6.56, 5.26], [2.96, 5.86, 1.87], [6.6, 0.43, 7.34], [8.16, 7.95, 1.46], [0.44, 3.79, 7.98], [8.93, 1.81, 6.94], [8.76, 8.2, 7.77], [3.16, 10.04, 3.08], [0.29, 7.85, 9.76], [2.96, 1.04, 9.62], [3.16, 3.21, 0.93], [5.27, 6.48, 5.8], [6.72, 10.27, 0.75], [5.92, 7.21, 0.21]]}}, "density": {"method": "The volume that VASP's r²SCAN gave after the learned potential's quench.", "known_error": "Against 31 measured amorphous metals it was 3% high on average, and its root-mean-square error in a change was 9%.", "g_per_cm3": 13.6}, "resistivity": {"method": "Calculated by the Kubo–Greenwood formula, in r²SCAN without spin, by our plane-wave PAW DFT code, at 500 eV on a shifted 3×3×3 mesh. The formula's delta function is broadened to a half-width of 0.1 eV at 1/e of its height. The conductivity is averaged over the axes. The structure is VASP's relaxed one, with no thermal motion, so the temperature enters only by the Fermi function. Spin–orbit coupling, localisation beyond the cell, and a real sample's impurities, voids and surfaces are left out.", "known_error": "It narrowly missed our bar on 93 measured amorphous metals with under 40% of Mn, Fe and Co. It was about 10% low on average, and the root-mean-square error of the logarithm was 26% (32% among films), against 53% for one constant. By a split made afterwards, the 71 that are based on transition metals give 21% against 28%, with 83% of clearly different pairs in the right order, where our bar is 85%. All ten that measure over 300 µΩ cm came out at 0.4 to 0.7 of that. Only one of the 93 held nitrogen, and none was a boride or phosphide of an early transition metal.", "at_300_k_microohm_cm": 132.0, "at_other_broadenings_microohm_cm": {"0.05 eV": 138.0, "0.2 eV": 129.0, "0.4 eV": 126.0}, "notes_on_the_results": {"cautions": ["Among the checked alloys that were calculated at 100 to 200 µΩ cm, one constant did as well as this method (22%), so a small difference from another such alloy may not be real."]}}, "density_of_states": {"method": "Our sums over the same levels, in r²SCAN without spin, by our plane-wave PAW DFT code, each broadened by exp(−x²/s²) with s = 0.15 eV, and counting both spins.", "known_error": "It wasn't checked against measurements. A measured Sommerfeld coefficient is larger than the bare one, by the electrons' coupling to vibrations and spins.", "at_the_fermi_level_per_ev_and_atom": 0.9}, "run_times": ["r²SCAN ground state and Kubo–Greenwood sums in our DFT code (100 atoms): 228 s on 16 vCPUs (AMD EPYC)."]}